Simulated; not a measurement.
{"formula": "CuZn2WO6", "space_group": "P1", "property": "electronic permittivity and Born charges", "method": {"name": "HSE06 perturbation theory, with the ions held, on the structure from r²SCAN, in its magnetic order", "program": "dft", "known_error": "In our tests of HSE06 on 15 magnetic insulators, beside four in which it gave no value or didn't finish, the electronic permittivity was typically 6% from the measured one, and no crystal's mean error was much over 10%, except in two compounds of Eu, whose values were 20 and 51% too high."}, "notes": ["The indices and the reflectance, at normal incidence, hold well below the gap and above the vibrations, and the polarisability is by Clausius and Mossotti's relation. A single permittivity is a mean over directions, and the single index and the reflectance follow from the mean electronic permittivity. The principal indices are listed lowest first, and the birefringence is their spread.", "Tensors have x along a and y in the plane of a and b, and a Born tensor is that of the atom at its site's listed position, with a row for each direction of the field. An element's sites are numbered in the structure's order.", "The structure's stability wasn't tested in HSE06.", "The values leave out spin–orbit coupling.", "The remaining notes are on the crystal's structure and ground state.", "r²SCAN can choose the wrong magnetic order, or give one to a crystal that really has none."], "caution": "The crystal's structure or ground state is in some doubt; see the notes after the results.", "structure": {"cell": {"a": 4.906, "b": 5.33, "c": 5.353, "alpha": 64.22, "beta": 63.94, "gamma": 89.94}, "sites": [["Cu", "1a", 0, 0, 0], ["Zn", "1a", 0.1927, 0.6836, 0.5421], ["Zn", "1a", 0.7523, 0.1419, 0.5541], ["W", "1a", 0.488, 0.4961, 0.0067], ["O", "1a", 0.145, 0.2356, 0.1328], ["O", "1a", 0.2398, 0.7394, 0.1435], ["O", "1a", 0.4968, 0.3368, 0.3832], ["O", "1a", 0.5476, 0.7462, 0.5903], ["O", "1a", 0.799, 0.3053, 0.8245], ["O", "1a", 0.8809, 0.8141, 0.8162]], "relaxed_in": "r²SCAN", "starting_structure": "a calculated one from the Materials Project"}, "values": {"electronic_permittivity": 4.73, "refractive_index": 2.18, "principal_refractive_indices": [2.085, 2.202, 2.237], "birefringence": 0.152, "reflectance_below_the_gap": 0.137, "electronic_polarisability_Å3_per_formula_unit": 14.6, "electronic_permittivity_tensor": [[4.82, -0.08, 0.28], [-0.08, 4.82, 0.1], [0.28, 0.1, 4.56]], "born_charges_e": [{"site": "Cu", "mean": 2.35, "tensor": [[2.52, 0.07, 0.72], [-0.21, 2.82, -0.05], [0.13, -0.01, 1.72]]}, {"site": "Zn1", "mean": 2.29, "tensor": [[2.41, 0.17, -0.28], [0.02, 2.02, 0.52], [0.16, 0.46, 2.42]]}, {"site": "Zn2", "mean": 2.48, "tensor": [[2.36, -0.29, -0.04], [0.2, 2.52, -0.16], [0.39, -0.35, 2.55]]}, {"site": "W", "mean": 7.49, "tensor": [[7.47, -0.43, 0.09], [-0.18, 7.67, 0.19], [0.14, 0.46, 7.34]]}, {"site": "O1", "mean": -2.42, "tensor": [[-3.01, -1.34, 0.76], [-1.55, -2.61, 0.44], [0.61, 0.28, -1.63]]}, {"site": "O2", "mean": -2.42, "tensor": [[-2.04, 1.09, 0.19], [1.18, -3.29, -0.63], [0.11, -0.73, -1.94]]}, {"site": "O3", "mean": -2.43, "tensor": [[-2.41, 0.25, -1.42], [0.24, -1.4, 0], [-1.38, -0.13, -3.48]]}, {"site": "O4", "mean": -2.52, "tensor": [[-2.3, 0.13, -1.01], [-0.11, -1.71, 0.3], [-0.84, 0.52, -3.56]]}, {"site": "O5", "mean": -2.57, "tensor": [[-2.52, 1.02, 0.52], [1.07, -3.33, -0.84], [0.43, -0.59, -1.87]]}, {"site": "O6", "mean": -2.25, "tensor": [[-2.49, -0.67, 0.48], [-0.65, -2.69, 0.22], [0.23, 0.09, -1.56]]}]}, "ground_state": {"method": "r²SCAN", "program": "dft", "energy_above_hull_meV_per_atom": 84, "magnetic_order": "antiferromagnetic"}, "notes_on_the_results": {"notes": ["The remaining notes are on the crystal's structure and ground state.", "Without a U, the gap in r²SCAN of a compound with moments on an open d shell can be several times too narrow."]}, "run_times": {"this_property": ["HSE06 single point (20 atoms, 24 k-points, spin-polarised): 64 s on 16 vCPUs (Intel Xeon).", "HSE06 DFPT permittivity and Born charges with their ground state (20 atoms, 24 k-points, further k-points of its own for the field's response, spin-polarised): 11 min on 32 vCPUs (Intel Xeon).", "Together these used 6.3 vCPU-hours."]}}